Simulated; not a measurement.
{"formula": "Co23B6", "space_group": "Fm-3m", "property": "plasma frequency and Fermi velocity", "method": {"name": "r²SCAN", "program": "The DFT code and BoltzTraP2 26.3.1", "known_error": "In our tests on 28 metals, its plasma frequencies missed the measured ones by 13% in the median and were mostly too high, most of all in the magnets Fe and FeSn, at 1.7 and 2.6 times the measured."}, "notes": ["BoltzTraP2 interpolated the bands from 1240 irreducible k-points. The sums over the Fermi surface are at 300 K, without spin–orbit coupling. The plasma frequency is Drude's, unscreened. All electrons are taken to have one mean free path λ, which isn't calculated. Correlations that make electrons heavier are left out.", "These are the figures of the magnetic order that is given, and can change much with that order.", "The remaining notes are on the crystal's structure and ground state.", "r²SCAN puts the magnetic metals Cr, Fe and Co too low in energy beside many of their compounds, so one that has been made can seem unstable, most of all where that element is among its competing phases.", "r²SCAN can give a metal moments that are too large, or that the real one lacks, and can choose the wrong order."], "values": {"plasma_frequency_eV": 2.74, "rms_fermi_velocity_1e5_m_per_s": 1.99, "resistivity_times_mean_free_path_1e-16_ohm_m2": 17.4, "spin_polarisation_of_current_percent": 61}, "structure": {"cell": {"a": 10.373}, "sites": [["Co", "4a", 0, 0, 0], ["Co", "8c", 0.25, 0.25, 0.25], ["Co", "32f", 0.3798, 0.3798, 0.3798], ["Co", "48h", 0, 0.1706, 0.1706], ["B", "24e", 0.2759, 0, 0]], "relaxed_in": "r²SCAN", "starting_structure": "a measured one from the Crystallography Open Database"}, "ground_state": {"method": "r²SCAN", "program": "dft", "energy_above_hull_meV_per_atom": 34, "magnetic_order": "ferromagnetic"}, "notes_on_the_results": {"notes": ["The mean plasma frequency is 2.46 eV for the majority spin and 1.21 eV for the minority spin, which add in squares. In these sums the two spins have 0.17 and 0.52 states per eV and atom, with root-mean-square velocities of 3.57 and 1.01 × 10⁵ m/s. With one relaxation time, the current's spin polarisation is 61%, in favour of the majority spin."]}, "run_times": {"this_property": ["r²SCAN single point with band energies, 26 runs (29 atoms, 7×7×7 k-mesh, spin-polarised): from 30 s (bands at 20 k-points) to 90 s (bands at 160 k-points) on 16 vCPUs, summing to 27 min.", "BoltzTraP2, band interpolation and Boltzmann transport, 6 runs (29 atoms): from 10 s (32 bands, 20 irreducible k-points) to 66 s (34 bands, 1,240 irreducible k-points) on 4 vCPUs (AMD EPYC), summing to 2.2 min.", "Together these used 7.5 vCPU-hours."]}}